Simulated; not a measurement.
{"molecule": "TaCl2I", "what": "The cross section and rate for the ionisation of dichloroiodotantalum by electrons, with its polarisability, in the gas", "formula": "Cl2ITa", "about": "Each species is calculated as one molecule in vacuum, in its lowest form found. Molecules are chosen to fill series, and some have never been made.", "series": ["The ions of MCl2I, in the gas", "The ions of TaCl2X, in the gas", "The ions of TaClₙI, in the gas", "The ions of TaCl₃₋ₙIₙ, in the gas"], "method": {"structure": "The lowest form found of the neutral, a triplet, from starts that the learned potential OrbMol-v2 proposed. It was relaxed in ωB97X-D3(BJ), in PySCF.", "cross_section": "The binary-encounter-Bethe (BEB) model of Kim and Rudd (Phys. Rev. A 50, 3954), a formula with no fitted constant, on the binding and kinetic energies of Hartree–Fock orbitals from PySCF 2.15.1. Those are in def2-TZVP. The level with the largest share (84%) of the orbital that ωB97X-D3(BJ)'s ion lacks is moved to ωB97M-V's vertical ionisation energy, as is any that lies above that, and the others keep Hartree–Fock's energies, which are often too deep. The rates depend strongly on those levels, so they're rougher than the peak. It's the total over all the ions that a collision gives, but leaves out excitation followed by autoionisation. Orbitals of like energies are listed together. Atoms beyond Ne have that basis uncontracted, and SBKJC core potentials, after Huo and Kim (Chem. Phys. Lett. 319, 576). Ionisation from those cores is left out.", "on_G₀W₀'s_levels": "The same sum, on ωB97X-D3(BJ)'s orbitals in that basis, with their binding energies from PySCF's G₀W₀ (density-fitted, by analytic continuation), and with no level moved. Each estimates a band of the photoelectron spectrum, without spin–orbit coupling, though beyond about 20 eV a real band often breaks up into satellites. Levels that DFT puts deeper than 40 eV only keep DFT's energies, and are marked so. A level's make-up is Löwdin's, in the free atoms' orbitals. Each spin has levels of its own, which only roughly stand for the ion's multiplets.", "dipole_and_polarisability": "ωB97M-V without its VV10 term, in PySCF, with all electrons in x2c-TZVPPall and diffuse functions. The polarisability is the electronic part alone, from the dipole in small static fields."}, "checks_against_measurements": ["On 1 measured peak cross section of a transition metal's compound, BEB on Hartree–Fock's levels is off by 0.30 Å² (2.0%), but that is too few to judge. BEB on G₀W₀'s levels is off by 9.7%.", "The rates, and the cross sections away from the peak, aren't checked.", "On 23 measured first photoelectron bands of transition metals' compounds (mostly closed shells), G₀W₀ is off by a mean of 0.25 eV (2.6%) and at most 0.7 eV, which passes the limit of 5% that was set beforehand. Their deeper levels aren't checked.", "On 16 measured polarisabilities (of hydrides, halides, three metallocenes and OsO4), ωB97M-V is off by a mean of 0.31 Å³ (3.6%), which passes the limit of 6% that was set beforehand, as do its trends. It had no case like this one, so this counts as unchecked."], "doubts": ["Some of these results are doubtful; see the notes after them."], "vertical_ionisation_energy_eV": {"ωB97M-V": 7.63, "PBE0-D3(BJ)": 7.52, "r²SCAN-D4": 7.4, "B2GP-PLYP-D3(BJ)": 7.35, "CCSD(T)": 7.41}, "Hartree–Fock_orbitals_[binding_eV,kinetic_eV,electrons]": [[8.9, 30.7, 1, "moved to the ionisation energy"], [10.3, 32.9, 1], [10.5, 13.3, 3], [11.8, 22.5, 1], [12.0, 17.3, 2], [13.4, 22.8, 3], [13.7, 22.5, 5], [14.5, 26.4, 2], [15.5, 24.8, 2], [24.2, 11.0, 2], [29.9, 15.8, 4], [48.5, 47.8, 1], [49.6, 46.6, 1], [50.6, 45.9, 1], [52.3, 45.9, 3], [88.8, 36.1, 1], [90.6, 35.6, 1]], "BEB_cross_section_Å²": {"8 eV": 0.0469, "10 eV": 0.312, "12 eV": 1.06, "15 eV": 3.21, "20 eV": 7.24, "30 eV": 11.9, "50 eV": 15.1, "70 eV": 15.4, "100 eV": 14.5, "200 eV": 11.0, "500 eV": 6.26, "1000 eV": 3.75}, "its_peak": {"eV": 64, "Å²": 15.4}, "BEB_rate_coefficient_for_Maxwellian_electrons_m³_per_s": {"kT = 2 eV": {"value": 6.5e-16, "with_the_methods'_highest_and_lowest_ionisation_energies": [6.5e-16, 7.1e-16]}, "kT = 3 eV": {"value": 4.5e-15, "with_the_methods'_highest_and_lowest_ionisation_energies": [4.5e-15, 4.7e-15]}, "kT = 5 eV": {"value": 2.6e-14, "with_the_methods'_highest_and_lowest_ionisation_energies": [2.6e-14, 2.7e-14]}, "kT = 10 eV": {"value": 1.2e-13, "with_the_methods'_highest_and_lowest_ionisation_energies": [1.2e-13, 1.2e-13]}}, "on_G₀W₀'s_levels": {"G₀W₀_levels_[binding_eV,kinetic_eV,electrons,make-up]": [[7.4, 35.6, 1, "62% Ta 5d, 30% I 5p"], [8.6, 32.0, 1, "74% Ta 5d, 23% Ta 6s"], [10.2, 13.9, 3, "89% I 5p"], [10.7, 17.4, 1, "70% I 5p, 25% Ta 5d"], [11.4, 18.0, 2, "74% I 5p"], [12.7, 22.9, 6, "91% Cl 3p"], [12.9, 22.5, 2, "82% Cl 3p"], [13.5, 26.6, 2, "80% Cl 3p"], [14.4, 24.8, 2, "78% Cl 3p"], [20.9, 11.2, 2, "91% I 5s"], [25.2, 15.9, 4, "90% Cl 3s"], [45.2, 46.9, 2, "99% Ta 5p", "DFT's"], [46.7, 46.1, 4, "99% Ta 5p", "DFT's"], [80.6, 36.4, 2, "99% Ta 5s", "DFT's"]], "BEB_cross_section_Å²": {"8 eV": 0.0716, "10 eV": 0.46, "12 eV": 1.57, "15 eV": 4.39, "20 eV": 8.83, "30 eV": 14.0, "50 eV": 17.2, "70 eV": 17.4, "100 eV": 16.3, "200 eV": 12.2, "500 eV": 6.89, "1000 eV": 4.11}, "its_peak": {"eV": 61, "Å²": 17.5}, "BEB_rate_coefficient_for_Maxwellian_electrons_m³_per_s": {"kT = 2 eV": 9e-16, "kT = 3 eV": 6e-15, "kT = 5 eV": 3.3e-14, "kT = 10 eV": 1.5e-13}, "agreement": "Its first level, at 7.42 eV, is 2% below ωB97M-V's vertical ionisation energy without its spin–orbit shift. Its peak is 13% above that on Hartree–Fock's levels, and its rate at kT = 3 eV is 33% above theirs."}, "in_ωB97M-V": {"dipole_moment_D": 0.81, "mean_polarisability_Å³": 16.2}, "atoms_in_ωB97X-D3(BJ)_Å": "Ta 0.000 0.000 0.000; Cl -0.249 1.110 -1.967; Cl -1.468 -0.365 1.696; I 2.376 -1.026 0.379", "notes_on_the_results": {"doubts": ["The singlet of TaCl2I lies too close to its triplet to be sure of its spin."]}, "run_times": ["ωB97X-D3(BJ) relaxations of a neutral species, with its vibrations, and its single points in four functionals and with spin–orbit coupling, and its ions at that structure, its Hartree–Fock orbitals and its dipole in small fields, in PySCF (4 atoms): 1,009 s on 8 vCPUs (Intel Xeon).", "ωB97X-D3(BJ) single points of a neutral and its cation, with the neutral's Hartree–Fock orbitals and G0W0 levels, in PySCF (4 atoms): 81 s on 4 vCPUs (AMD EPYC)."]}